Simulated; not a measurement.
{"formula": "Sr3CaO4", "space_group": "Cmmm", "property": "Bader charges", "method": {"name": "r²SCAN, with Bader's analysis of the density", "program": "our DFT code", "known_error": "In our tests on over 100 crystals, our DFT code's and VASP's mean charges of an element differed by 0.01 e in the median, and by about 0.3 e at most, in perchlorates, where our DFT code's match a calculation with all the electrons."}, "notes": ["A Bader charge is not an oxidation state: in a salt it's usually smaller, and in an alloy it also counts how the atoms share the space.", "Our own script averages the atoms' charges, and gives any maximum of the density on a bond between two like atoms of a non-metal or metalloid to those atoms.", "The remaining notes are on the crystal's structure and ground state.", "The gap in r²SCAN is typically 20 to 30% too narrow, by our tests."], "caution": "The crystal's structure or ground state is in some doubt; see the notes after the results.", "structure": {"cell": {"a": 7.181, "b": 10.146, "c": 3.587}, "sites": [["Sr", "2a", 0, 0, 0], ["Sr", "4f", 0.25, 0.25, 0.5], ["Ca", "2b", 0.5, 0, 0], ["O", "4h", 0.2589, 0, 0.5], ["O", "4i", 0, 0.2551, 0]], "relaxed_in": "r²SCAN", "starting_structure": "a calculated one from the Alexandria database"}, "values": {"mean_charges_e": {"Sr": 1.52, "Ca": 1.55, "O": -1.53}, "mean_basin_volumes_Å3": {"Sr": 16.6, "Ca": 12.6, "O": 17.0}}, "ground_state": {"method": "r²SCAN", "program": "our DFT code", "energy_above_hull_meV_per_atom": 27, "magnetic_order": "none"}, "notes_on_the_results": {"notes": ["The remaining notes are on the crystal's structure and ground state.", "Learned potentials relaxed some other structures of this formula and put them higher, and DFT didn't calculate them, so one may still be lower."]}, "run_times": {"this_property": ["Our DFT code, r²SCAN single point with Bader charges (8 atoms, 324 k-points): 11 s on 4 vCPUs (AMD EPYC)."]}}